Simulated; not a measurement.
{"film": "amorphous Ga–Zn oxide (Ga:Zn = 1:5)", "defect": "an oxygen vacancy", "method": "Plane-wave PAW DFT in VASP 6.6.1, with the potentials In_d, Ga_d_GW, Zn, O and H, at 450 eV, in a periodic amorphous cell of about 72 metal atoms, made self-consistent at the one k-point (¼, ¼, ¼). Each run begins with a rough one in PBEsol, which in a charged cell gives a BRMIX warning, as it starts from neutral atoms. Every run is a single point at a structure that r²SCAN relaxed in our DFT code, in a cell that a learned potential had quenched. A defect's structure is a minimum from a search about one site. It needn't be the lowest there, nor its charge the stable one. The cell has one defect for about 100 O, and a uniform background cancels any charge. Its O are matched to the perfect film's by the least movement, which also names any vacant site, and a distance from the defect is from the nearest of that site and its H. r²SCAN and LAK are meta-GGAs, and HSE06 is a screened hybrid. A quadrupole coupling, as NMR sees it, is C_Q = eQV_zz/h, where V_zz is the largest principal value in size of the electric field gradient at the nucleus, with the atoms at rest and no spin. η is that tensor's asymmetry, from 0 to 1, and near 1 the sign of C_Q means little. Q is 2.85783 for ²H, −25.58 for ¹⁷O, 772 for ¹¹⁵In, 107 for ⁷¹Ga and 122 for ⁶⁷Zn, in mb (Pyykkö, Mol. Phys. 116, 1328, 2018), the last good to 8%. The cores are frozen, so their polarisation is left out. The atoms described are any H, any hydroxyl's O, the nearest metal to any H on metal and, where electrons are trapped, the nearby metal or pair of metals whose spheres gain most s electrons in r²SCAN. Beside an H, those must also match the metals that hold the electrons in our DFT code. If that leaves no O or no metal, the most changed one is added, which is that within 4 Å whose 1s level the defect moves most, up or down. In, Ga and Zn count as bonded to O within 2.65, 2.35 and 2.5 Å, and to H within 2.45, 2.2 and 2.25, and H to O within 1.3.", "film's_making": "The film is modelled by 7 cubic, periodic and stoichiometric cells of 150 atoms, with no surface and no hydrogen of their own. A learned potential cooled each from a melt, at 30 K/ps from 1,900 to 700 K, at no pressure. Most compositions were cooled more slowly, but those like this one then tend to crystallise. 1 more of this film's cells was dropped for beginning to crystallise. r²SCAN relaxed the cells to zero pressure, though a cube keeps a shear stress of about 1 GPa, and aged them: it put a vacancy (neutral, and +2) or a proton at each O, or a hydride beside each metal atom, relaxed, undid that and relaxed again, and kept any form that was over 0.04 eV lower with no O–O or metal–metal bond. A wider search can still find lower ones. A sputtered or ALD film isn't made so, and its structure may differ.", "known_errors": "Against PySCF's r²SCAN with all electrons in 11 small molecules, the gradients at In, Ga and Zn were on average 10 to 12% too small with the usual potentials, and 2 to 4% with semicore ones, which free the next s and p shells. With either they were about 4% too small at O, and 3% too large at H. In four cells of amorphous InGaZnO₄, semicore potentials raised In's by 10%, Ga's by 9% and Zn's by 4%. No value here is corrected for that. In five defects' cells with the usual potentials, a cutoff of 600 eV or four k-points moved an element's in r²SCAN by under 1% on average. No larger cell was tried, and no second code has repeated a film.", "lab_check": "Against seven measured couplings of Zn, Ga and O in crystalline oxides and hydroxides, r²SCAN's median miss was 20%, which misses our bar of 15%, LAK's 20% and HSE06's 18%. r²SCAN's were 20 to 26% too small at three Ga, 43% at the one Zn, and up to 17% too large at three O. With semicore potentials, which we tried afterwards, its median miss was 18%. We found none at In or H, or in a film.", "series": "Quadrupole couplings: oxygen vacancies in amorphous Ga–Zn oxide (Ga:Zn = 1:5)", "cell": {"name": "cell 4, site 143", "atoms_with_no_defect": "Ga12 Zn60 O78", "side_Å": 12.46, "film's_density_g/cm³": 5.27}, "charge": "+2", "metals_about_the_vacant_site_in_the_perfect_film": "Zn4", "atoms_within_4_Å_of_the_defect_or_described_below,_by_their_numbers_in_this_cell,_xyz_in_Å": "the vacant site: 0.00 0.00 0.00; Zn 62: 1.72 -0.21 1.46; Zn 33: -2.29 -0.75 0.24; Zn 45: 0.29 2.44 0.73; O 148: -0.55 2.51 -0.97; O 105: 1.08 1.37 2.23; O 134: 3.09 0.10 0.18; O 129: -3.03 0.84 0.34; O 137: 1.85 -1.52 -2.10; Zn 44: 0.45 2.12 -2.53; O 144: -2.24 -2.51 0.22; Zn 53: 0.17 -1.64 -3.02; O 112: 0.27 0.34 -3.54; O 99: 1.99 -1.70 2.55; O 138: 2.18 3.08 0.38; Zn 66: 3.40 -1.44 -1.01; O 133: -1.75 -1.60 -3.02; Zn 27: 3.25 1.94 -0.77; Zn 36: 2.25 0.11 -3.16; O 142: -1.10 3.09 2.08; O 136: 2.44 1.90 -2.53", "nuclei": [{"nucleus": "¹⁷O of atom 99", "is": "the most changed O within 4 Å", "neighbours_(and_how_many_O_each_metal_has)": "Zn at 1.87 Å (3 O), Zn at 1.89 Å (4 O), Zn at 1.89 Å (4 O), Zn at 2.20 Å (5 O)", "from_the_defect_Å": 3.66, "in_the_perfect_film": "Zn at 1.87 Å (4 O), Zn at 1.92 Å (5 O), Zn at 1.92 Å (4 O), Zn at 2.08 Å (5 O)", "moved_from_there_Å": 0.25, "in_the_perfect_film_in_r²SCAN": {"C_Q_MHz": -2.28, "η": 0.9}, "C_Q_MHz": {"r²SCAN": 3.41, "LAK": 3.22, "HSE06": 3.49}, "η": {"r²SCAN": 0.36, "LAK": 0.28, "HSE06": 0.39}}, {"nucleus": "⁶⁷Zn of atom 33", "is": "the most changed metal within 4 Å", "neighbours": "O at 1.75 and 1.76 Å; nearest metal Zn at 2.78 Å", "from_the_defect_Å": 2.42, "in_the_perfect_film": "O at 1.87, 1.88 and 1.89 Å; nearest metal Zn at 2.88 Å", "moved_from_there_Å": 0.57, "in_the_perfect_film_in_r²SCAN": {"C_Q_MHz": 58.6, "η": 0.07}, "C_Q_MHz": {"r²SCAN": -63.3, "LAK": -61.8, "HSE06": -68.4}, "η": {"r²SCAN": 0.1, "LAK": 0.1, "HSE06": 0.09}}], "other_atoms_within_4_Å": {"columns": "the atom (and its neighbours), its distance from the defect in Å, C_Q in MHz in the perfect film in r²SCAN, the same here in r²SCAN, LAK and HSE06, and η here in r²SCAN", "rows": ["Zn 62 (3 O, was 4 O) 2.27 16.0 54.3 55.2 55.0 0.06", "Zn 45 (4 O) 2.57 11.5 35.1 35.6 35.5 0.49", "O 148 (GaZn2) 2.75 2.44 3.93 3.69 4.08 0.25", "O 105 (Zn4) 2.83 -1.60 2.28 2.20 2.33 0.95", "O 134 (Zn4) 3.10 -0.64 -1.29 -1.26 -1.31 0.86", "O 129 (Zn4) 3.17 -2.26 3.06 2.81 3.17 0.94", "O 137 (Zn4) 3.19 1.99 -3.36 -3.13 -3.41 0.27", "Zn 44 (4 O) 3.33 -17.1 18.0 18.4 -18.5 0.98", "O 144 (Zn4) 3.37 2.72 3.45 -3.21 3.54 0.98", "Zn 53 (4 O) 3.44 15.9 -29.4 -29.6 -30.6 0.98", "O 112 (Zn5, was Zn4) 3.56 -1.57 2.51 2.30 2.63 0.36", "O 138 (Zn4) 3.79 1.22 1.04 1.01 1.06 0.95", "Zn 66 (4 O) 3.83 -11.8 -16.5 -16.8 -17.2 0.81", "O 133 (Zn4) 3.84 3.11 -1.68 -1.58 -1.70 0.58", "Zn 27 (4 O) 3.86 16.0 19.4 19.7 19.8 0.58", "Zn 36 (4 O) 3.88 23.9 -22.9 -23.1 -23.8 0.82", "O 142 (Zn4) 3.88 -1.93 -3.00 -2.88 -3.07 0.33", "O 136 (Zn4) 3.99 1.17 0.81 0.86 0.82 0.82"]}, "run_times": ["r²SCAN ground state, with core levels and field gradients, in VASP, 2 runs (149 to 150 atoms): 419 to 489 s each on 16 vCPUs (AMD EPYC).", "LAK ground state, with core levels and field gradients, in VASP (149 atoms): 493 s on 16 vCPUs (Intel Xeon).", "HSE06 ground state, with core levels and field gradients, in VASP (149 atoms): 3,093 s on 16 vCPUs (Intel Xeon)."]}